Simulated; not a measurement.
{"formula": "BaFeF5", "space_group": "P2_1/c", "property": "effective masses", "method": {"name": "r²SCAN+U without spin–orbit coupling or phonons, as the bare bands' conductivity masses, averaged over each edge's carriers at 300 K", "program": "The DFT code and BoltzTraP2 26.3.1"}, "notes": ["A carrier's mass is the harmonic mean over directions.", "The distance to the next band is the least at one k-point, among the states within 0.1 eV of the edge.", "A density-of-states mass is that of one band with both spins which would hold as many carriers.", "The moments are held in their order, which a real crystal may have lost at 300 K. Another order, even of nearly the same energy, can halve or double a heavy mass.", "Values are capped at 50 mₑ. A heavier mass is only rough, and the interpolation's noise can make it far too light.", "These masses can depend strongly on the U, and with the same U two codes differed by a quarter in one of our tests. Real carriers in such a crystal may hop as small polarons, which are left out.", "The remaining notes are on the crystal's structure and ground state.", "In our tests on five chlorides and bromides, the gap in r²SCAN with a U was up to 1.5 eV too narrow. We have tested no fluoride, whose gap may be several eV too narrow.", "r²SCAN+U can choose the wrong magnetic order, or give one to a crystal that really has none."], "caution": "Some of these results are doubtful; see the notes after them.", "structure": {"cell": {"a": 9.549, "b": 7.926, "c": 14.385, "beta": 128.03}, "sites": [["Ba", "4e", 0.1668, 0.2133, 0.3547], ["Ba", "4e", 0.2747, 0.7158, 0.5448], ["Fe", "4e", 0.2877, 0.2074, 0.6595], ["Fe", "4e", 0.3099, 0.6914, 0.3156], ["F", "4e", 0.0674, 0.2142, 0.6339], ["F", "4e", 0.1221, 0.7239, 0.1507], ["F", "4e", 0.155, 0.5558, 0.333], ["F", "4e", 0.2144, 0.6202, 0.8467], ["F", "4e", 0.2296, 0.0464, 0.5418], ["F", "4e", 0.2288, 0.1156, 0.0508], ["F", "4e", 0.3768, 0.0206, 0.7807], ["F", "4e", 0.3888, 0.1553, 0.2969], ["F", "4e", 0.4623, 0.6957, 0.7877], ["F", "4e", 0.4963, 0.6845, 0.4816]], "relaxed_in": "r²SCAN+U (U = 2.5 eV on Fe)", "starting_structure": "a measured one from the Crystallography Open Database"}, "values": {"electron_mass_mₑ": "over 50", "electron_masses_by_direction_mₑ": {"along b": "over 50", "at 2° from [10−1]": "over 50", "at 23° from the normal to the bc plane": "over 50"}, "electron_density_of_states_mass_mₑ": 27, "effective_density_of_conduction_states_at_300_K_per_cm3": 3.6e+21, "conduction_bottom_at": "Γ", "distance_to_the_next_conduction_band_of_its_spin_eV": 0.0, "distance_to_the_conduction_bottom_of_the_other_spin_eV": 0.07, "hole_mass_mₑ": 18, "hole_masses_by_direction_mₑ": {"along b": 7.1, "at 9° from c": "over 50", "at 9° from the normal to the bc plane": "over 50"}, "hole_density_of_states_mass_mₑ": 9.2, "effective_density_of_valence_states_at_300_K_per_cm3": 7e+20, "valence_top_at": "Γ", "distance_to_the_next_valence_band_of_its_spin_eV": 0.0, "distance_to_the_valence_top_of_the_other_spin_eV": 0.04}, "ground_state": {"method": "r²SCAN+U", "program": "dft", "energy_above_hull_meV_per_atom": 0, "magnetic_order": "ferrimagnetic"}, "notes_on_the_results": {"notes": ["Electrons, whose edge lies at Γ: 210 mₑ along b, 2400 at 2° from [10−1] and 6200 at 23° from the normal to the bc plane, with a harmonic mean of 570. Their density-of-states mass, that of one band with both spins which would hold as many carriers as all their valleys do, is 27.2 mₑ. Two bands of one spin meet at the edge. The other spin's edge lies about 0.07 eV higher.", "Holes, whose edge lies at Γ: 7.11 mₑ along b, 60 at 9° from c and 100 at 9° from the normal to the bc plane, with a harmonic mean of 18.0. Their density-of-states mass, that of one band with both spins which would hold as many carriers as all their valleys do, is 9.22 mₑ. At the edge's own wavevector, the next band of its spin lies 0.05 eV lower. Among the states within 0.1 eV of the edge, that vertical distance falls to zero. The other spin's edge lies about 0.04 eV lower.", "The remaining notes are on the crystal's structure and ground state.", "Its opposed Fe moments are equal, as in an antiferromagnet, and it counts as ferrimagnetic only because no symmetry relates their sites."], "on_the_method": {"known_error": "We have no test on magnets or on bands as narrow as its electrons' and holes', whose masses depend strongly on the functional and the U, and whose real carriers often hop as small polarons."}}, "run_times": {"this_property": ["r²SCAN+U single point with band energies, 7 runs (56 atoms, 48 k-points, spin-polarised): from 91 s (bands at 25 k-points) to 5.2 min (bands at 160 k-points) on 16 vCPUs (AMD EPYC), summing to 26 min.", "BoltzTraP2, band interpolation and Boltzmann transport (56 atoms, 38 bands, 129 irreducible k-points): 6 s on 4 vCPUs (AMD EPYC).", "Together these used 6.9 vCPU-hours."]}}